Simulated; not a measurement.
{"formula": "TlNdS2", "space_group": "R-3m", "property": "point defect", "of": {"defect": "Tl vacancy"}, "method": {"name": "HSE06 supercell at one k-point, with the atoms held where r²SCAN+rVV10 left them after a search in PBEsol, and corrected for its size", "program": "VASP 6.6.1, with our DFT code for the band gap and the permittivities, and pydefect 0.10.1 for the correction"}, "notes": ["Charges from +1 to −1 were calculated, in a supercell of 48 atoms whose images lie 11.4 Å apart. There, at one mean-value k-point, away from Γ, VASP relaxed eight defect structures with PBEsol, and then, with r²SCAN+rVV10, the best at each charge that the defect held. A relaxation stops, often at its first step in the second functional, once it is predicted to gain under 4 meV more in the first or 8 meV in the second, and that gain is counted. One that runs out of steps may have up to 50 meV left. The size correction (after Kumagai and Oba) uses a static permittivity of 20 to 27 by axis.", "A shallow level's depth isn't the hybrid's own, since the model takes its mass and permittivity from the study in r²SCAN.", "The remaining notes are on the crystal's structure and ground state.", "Nd is calculated as trivalent, with its 4f electrons held in the core, so their moment and levels are left out. Its PAW file is pslibrary's, regenerated with an added f projector that was set by agreement with VASP.", "The gap in r²SCAN+rVV10 is typically 20 to 30% too narrow, by our tests.", "The ground state's values with spin–orbit coupling are our DFT code's without it, plus the changes that VASP finds in r²SCAN, since our DFT code can't add it with our PAW files that hold 4f electrons in the core."], "caution": "Some of these results are doubtful; see the notes after them.", "structure": {"cell": {"a": 4.145, "c": 22.288}, "sites": [["Tl", "3a", 0, 0, 0], ["Nd", "3b", 0, 0, 0.5], ["S", "6c", 0, 0, 0.2358]], "relaxed_in": "r²SCAN+rVV10", "starting_structure": "a calculated one from the Materials Project"}, "values": {"host_band_gap_eV": 2.16, "stable_charges": [0, -1], "transition_levels": [{"charges": "0/-1", "above_valence_band_eV": 0.0, "below_conduction_band_eV": 2.16, "kind": "shallow acceptor"}]}, "ground_state": {"method": "r²SCAN+rVV10", "program": "our DFT code", "energy_above_hull_meV_per_atom": 0, "magnetic_order_without_4f_moments": "none"}, "notes_on_the_results": {"notes": ["VASP then ran HSE06 on two of the defect's structures and on the perfect cell, with the atoms held. Those are the states that were stable in r²SCAN or might become so, and the hybrid hasn't tested any other charge. The valence-band top is the perfect cell's highest level, moved by r²SCAN's step from its k-point to the true top, and the gap of 2.2 eV is HSE06's by our DFT code. These values leave out spin–orbit coupling, which hardly changes the ground state's gap. The 4f electrons of Nd are held in the core, so any band edge, level or trapping that they would bring is left out.", "As the Fermi level rises through the gap, the defect's charge goes from 0 to −1. (0/−1) is shallow: no deeper state of its hole was found, and a hydrogen-like model with a calculated band mass of 0.35 free-electron masses binds it by under 0.01 eV. No positive state was found to be stable in the gap.", "Counting from the valence-band top, the study from r²SCAN+rVV10's energies, in the same gap, has (0/−1) shallow, under 0.01 eV from the valence-band top by a hydrogen-like model.", "At a charge of −1, its 6 nearest S (at first 3.23 Å away) move by under 0.05 Å on average.", "In HSE06 some of the charge is in a band at a charge of 0, so that state is left out.", "These further numbers aren't settled. A state at a charge of 0 isn't counted, since some of the charge is in a band. If it is counted, then by HSE06's own states, at 0 and −1, (0/−1) lies 0.10 eV inside the valence band. The energy of so spread a hole depends on the cell. At its one k-point, the perfect crystal's highest filled level lies 0.28 eV below the valence-band top, and the hole gains up to 0.10 eV by exchange with itself."], "on_the_method": {"known_error": "This sort of defect wasn't checked systematically, but donors' levels deeper than 0.1 eV were 0.3 eV from measured ones on average, and anion vacancies' 0.5 eV."}}, "run_times": {"this_property": ["Our DFT code, r²SCAN single point, 2 runs (4 atoms): 5 s (100 k-points) and 6 s (392 k-points) on 4 vCPUs (AMD EPYC).", "Our DFT code, r²SCAN single point with band energies, 3 runs (4 atoms): from 6 s (100 k-points, bands at 42 k-points) to 8 s (100 k-points, bands at 68 k-points) on 4 vCPUs (AMD EPYC), summing to 20 s.", "Our DFT code, HSE06 single point with band energies, 2 runs (4 atoms, 100 k-points): 2.1 min (bands at 1 k-point) and 2.5 min (bands at 3 k-points) on 16 vCPUs (AMD EPYC).", "Our DFT code, r²SCAN DFPT Γ-point phonons, permittivity and Born charges with their ground state (4 atoms, 196 k-points, 256-point k-mesh for the field's response in a reduced basis, 1,920-point k-mesh for the sum of the electric susceptibility): 4.1 min on 4 vCPUs (AMD EPYC).", "pydefect, finite-size charge corrections, 8 runs: 2 s each on 4 vCPUs, summing to 16 s.", "Its runs, timed or not, include those on the perfect crystal, and the semilocal search for the defect's structures."]}}